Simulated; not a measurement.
{"formula": "NaCrF6", "space_group": "Pnma", "property": "lattice thermal conductivity", "of": {"temperature_K": 600}, "method": {"name": "the phonons' Boltzmann equation with three-phonon, four-phonon and isotope scattering but none by spins, and wave-like tunnelling between branches, on forces from r²SCAN+U", "program": "The DFT code, phono3py 4.13 and FourPhonon 1.3, with our own scripts for the force constants", "known_error": "In our tests near 300 K, some in PBEsol, crystals that were too anharmonic for this method or had imaginary modes came out at 0.3 to 4 times the measured value."}, "notes": ["The crystal is taken as perfectly ordered, and any mixing of its elements on one kind of site, as in a solid solution, would usually lower the conductivity, and greatly if their masses differ widely.", "The forces are those of the ferromagnetic state that was calculated, at 0 K. Heat that the spins carry is left out, and so is their scattering of phonons. That scattering would lower the lattice's part, above all where the spins are disordered. In our test at 300 K, MnF₂, MnO and MnTe, and NiO and Fe₂O₃ with a U, came out at 0.7 to 1.4 times their measured conductivities, but Cr₂O₃ at 3.4 times.", "An element's sites are numbered in the order in which the structure lists them.", "Wavevectors q are in the reciprocal axes of the conventional cell.", "The remaining notes are on the crystal's structure and ground state.", "In our tests on five chlorides and bromides, the gap in r²SCAN with a U was up to 1.5 eV too narrow. We have tested no fluoride, whose gap may be several eV too narrow.", "r²SCAN+U can choose the wrong magnetic order, or give one to a crystal that really has none."], "caution": "Some of these results are doubtful; see the notes after them.", "structure": {"cell": {"a": 9.417, "b": 5.836, "c": 7.603}, "sites": [["Na", "4c", 0.0028, 0.25, 0.1651], ["Cr", "4c", 0.23, 0.25, 0.6169], ["F", "4c", 0.1653, 0.25, 0.4003], ["F", "4c", 0.305, 0.25, 0.8217], ["F", "8d", 0.1072, 0.0339, 0.6749], ["F", "8d", 0.1419, 0.5365, 0.0494]], "relaxed_in": "r²SCAN+U (U = 1 eV on Cr)", "starting_structure": "a calculated one from the Materials Project"}, "values": {"conductivity_W_per_m_K": null}, "ground_state": {"method": "r²SCAN+U", "program": "dft", "energy_above_hull_meV_per_atom": 0, "magnetic_order": "ferromagnetic", "kind_of_order_is_decided_in_this_method": false}, "notes_on_the_results": {"notes": ["The conductivity isn't settled, since at 600 K the calculated widths of its phonons are on average 35.9% of their frequencies, counting none as over 100%, and we trust this perturbation theory only up to 8%. Without four-phonon scattering, whose calculated rates are unsure once they are so high, the mean width would be 9.4%. The fitted force constants give no imaginary phonon.", "The solution itself came to 0.81 W/(m K), as a mean over directions. That and the figures below may be far off, and count as no values. In our tests, crystals that were too anharmonic mostly came out at 0.4 to 0.9 times their measured conductivities, but CuI at 4 times. The force constants were fitted to the forces in 46 randomly displaced supercells, with Born charges found by perturbation theory with PBEsol+U, on the crystal as relaxed in that, with a U of 2.8 eV on Cr.", "By direction, the solution came to 0.81 W/(m K) along a, 0.82 along b and 0.80 along c.", "The heat capacity is 2.98 MJ/(m³ K). In displacements as large as classical thermal motion's, the cubic forces are 27% of the harmonic ones. The strongest bonds set that figure, which says little of a loosely held atom. Over all the modes, most of which carry little heat, the phonons' widths are on average 35.9% of their frequencies, and would be 9.4% without four-phonon scattering. Four-phonon collisions make 50% of the scattering of those that carry the heat.", "Half of the heat is carried by phonons below 35 cm⁻¹, and nine tenths below 643, in a spectrum that reaches 785 and whose widest gap runs from 355 to 495. Half is carried by free paths of over 1.1 nm, in modes that hold 0.57% of the heat capacity. Half is carried by phonons that are faster than 1.8 km/s, and half by those that live longer than 0.61 ps. These medians follow whichever modes still carry the heat, so more scattering can raise them.", "By frequency, in steps of 100 cm⁻¹ from zero, the shares of the heat are 75, 7, 2, 3, 0, 3, 4 and 6%. By branch, counted from the lowest at each wavevector, the first 6 carry 27, 24, 14, 1, 1 and 1%, and the other 90 together 31%.", "These are the 8 modes with the largest shares of the heat on this mesh of 175 wavevectors, each with its number of equivalent wavevectors, its frequency, speed and lifetime, and their joint share: branch 1 at q = (1/5, 1/7, 0), ×4, 18 cm⁻¹, 1.8 km/s, 2.5 ps, 3.5%; branch 2 at q = (1/5, 0, 0), ×2, 20 cm⁻¹, 2.7 km/s, 2.1 ps, 3.3%; branch 3 at q = (1/5, 0, 0), ×2, 22 cm⁻¹, 3.1 km/s, 1.6 ps, 3.3%; branch 2 at q = (0, 1/7, 0), ×2, 23 cm⁻¹, 2.6 km/s, 1.6 ps, 2.8%; branch 2 at q = (0, 0, 1/5), ×2, 20 cm⁻¹, 2.4 km/s, 1.8 ps, 2.8%; branch 1 at q = (1/5, 1/7, 1/5), ×8, 25 cm⁻¹, 2.2 km/s, 0.74 ps, 2.8%; branch 3 at q = (0, 1/7, 0), ×2, 30 cm⁻¹, 3.2 km/s, 1.0 ps, 2.8%; branch 3 at q = (1/5, 0, 1/5), ×4, 38 cm⁻¹, 2.9 km/s, 0.74 ps, 2.7%. The modes nearest Γ also stand for the longer waves that the mesh misses, so their shares, and those of the lowest frequencies, depend on the mesh. The four-phonon rates are sampled at random, so the lifetime and share of a mode that is scattered mostly that way can be far off.", "It would be 27% higher without four-phonon scattering, the same with one isotope of each element, and the same by relaxation times. Tunnelling between modes gives 90% of it, or 0.72 W/(m K), which is left out of the shares of the heat above. In grains of 100 nm, whose walls scatter every phonon, it is 0.80 W/(m K), or 99% as much. That includes 0.72 W/(m K) of tunnelling, which was calculated again with the walls' scattering added to the modes' widths. Of the heat in those grains, tunnelling aside, half is carried below 36 cm⁻¹ and nine tenths below 647, and the lowest three branches carry 65%. With tunnelling, the conductivity within such a grain is 0.80 W/(m K) along a, 0.81 along b and 0.80 along c. Tunnelling isn't calculated again for the mean values without four-phonon scattering and with one isotope of each element, but is held at 0.72 W/(m K).", "By the fitted force constants, the lowest optical mode at Γ is 50 cm⁻¹, with 93% of its kinetic energy on F (59% on F3 and 23% on F4); and the lowest mode of the waves that double the cell, at q = (0, 0, 1/2), is 34 cm⁻¹, moving the atoms mostly along b, with 62% of its kinetic energy on F (32% on F3 and 14% on F4), 27% on Cr and 11% on Na. Under 40 cm⁻¹ the fit can be off by tens of cm⁻¹, and can hide a weak instability. A mode can be low because its atoms are heavy, so these shares needn't show which atom is held most loosely.", "At 600 K its phonons are strongly damped. Heat then also shifts their frequencies, which is left out, and can change the value by a third or more.", "A separate calculation of its harmonic spectrum, by frozen waves, found no imaginary mode at its own wavevectors.", "The remaining notes are on the crystal's structure and ground state.", "The magnetic order is undecided, since the lowest states are too close to rank with confidence.", "The gap depends on the order: in r²SCAN+U and on the same k-points, another state, with opposed spins and no net moment, has a gap that is 0.13 eV wider."]}, "run_times": {"this_property": ["Drawing of randomly displaced supercells: 4 s on 4 vCPUs (AMD EPYC).", "r²SCAN+U single point, 50 runs (spin-polarised): from 65 s (96 atoms, 6 k-points) to 12 min (160 atoms, 6 k-points) on 16 vCPUs (AMD EPYC), summing to 3.6 h.", "PBEsol+U single point, 2 runs (32 atoms, 24 k-points, spin-polarised): 17 to 18 s each on 4 vCPUs (AMD EPYC).", "PBEsol+U single point, 2 runs (32 atoms, spin-polarised): 19 s (90 k-points) and 21 s (96 k-points) on 16 vCPUs (AMD EPYC).", "PBEsol+U search for the lowest filling of the orbitals (32 atoms, 8 k-points, spin-polarised, light settings): 3.3 min on 4 vCPUs (AMD EPYC).", "PBEsol+U relaxation (32 atoms, 54 k-points, spin-polarised, 7 steps): 27 s on 16 vCPUs (AMD EPYC).", "PBEsol+U single point with band energies, 2 runs (32 atoms, 90 k-points, spin-polarised): 24 s (bands at 26 k-points) and 35 s (bands at 88 k-points) on 16 vCPUs (AMD EPYC).", "PBEsol+U DFPT permittivity and Born charges with their ground state (32 atoms, 48 k-points, 192-point k-mesh for the field's response in a reduced basis, spin-polarised): 8.9 min on 16 vCPUs (AMD EPYC).", "phono3py and FourPhonon, phonon Boltzmann transport with three-phonon scattering and randomly sampled four-phonon processes, after a fit of force constants to given forces (32 atoms, 175 three-phonon q-points): 7.0 min on 16 vCPUs (AMD EPYC).", "Together these used 62 vCPU-hours."]}}